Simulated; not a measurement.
{"fragment": "CH3C(CH2)(CH3)N", "formula": "C4H8N", "face": "TaSi₂(10-12)", "about": "Part of a network of reactions for the thermal atomic layer deposition of TaSi2 on itself. The slab was cut from the crystal at rev-vdW-DF2's lattice (a = 4.800, c = 6.586 Å), and is 7.6 Å thick, with its lowest 52% of atoms held and Si outermost. In rev-vdW-DF2 it had the lowest surface energy of 24 endings of 6 low-index faces that aren't polar, each in its smallest cell, at chemical potentials midway between those of the film's equilibria with its two neighbouring solids. In rev-vdW-DF2's tests of this slab with Cl, CO and an adatom, a finer k-mesh than the energies' moved an energy of adsorption by up to 0.009 eV (0.6%), a wider cell (where the site was the same) by 0.01 eV (0.7%), and more held layers by 0.06 eV (3.8%), where the percentages are of those energies' mean size.", "method": "Plane-wave PAW DFT. rev-vdW-DF2 made the structures and vibrations, from starts that learned potentials proposed, and r²SCAN+rVV10, optB88-vdW and RPBE are single points on those structures. optB88-vdW is close kin to rev-vdW-DF2, so their agreement shows little, and RPBE has no dispersion, so it binds large fragments too weakly. A star marks what is adsorbed. Each fragment is alone in its cell on a clean face, where a film that grows is crowded and rough. Energies are electronic, with no zero-point energy unless they say so. The slab is Ta27Si60, with its lowest 45 atoms held, in a cell of 1.53 nm² by 25 Å, with a dipole correction. Its k-mesh is 2×2 shifted for structures and 3×3 shifted for energies, which are extrapolated from a Gaussian smearing of 0.2 eV. Each energy had a search for lower electronic states. rev-vdW-DF2's also tested for a magnet, and the other methods have spin only where it found one. Free molecules and solids were relaxed in rev-vdW-DF2 too, in cells and meshes of their own, and each method has one cutoff for them and the slab. Atoms count as bonded within 1.22 times the sum of their covalent radii plus 0.1 Å, and hollows of different stacking aren't told apart. Wavenumbers are with the slab held still, so by the reduced mass the stretch of a bond to one of its atoms is too low, by up to about half where that atom is much the lighter.", "search": "The learned potential PET-MAD relaxed 112 starts, which were made by docking it at random sites. It then tried 96 changes to the lowest. Another learned potential relaxed 144 more starts. DFT relaxed 3 of the proposed structures.", "known_errors": ["Against 9 binding energies of H, O and small molecules on Ru, Rh and Ir, derived from measurements, the mean absolute error was 0.33 eV (29% of the mean size) in rev-vdW-DF2, 0.49 (43%) in r²SCAN+rVV10, 0.33 (29%) in optB88-vdW and 0.29 (25%) in RPBE. In rev-vdW-DF2, all of them were too strong. RPBE's error is mostly that of NH₃ and two alkanes, which it binds too weakly or not at all. In rev-vdW-DF2, 7 differences between them of over 0.2 eV (0.61 on average) were 25% off, and 100% had the right sign. So rev-vdW-DF2 missed our pass mark (0.2 eV and 25%, with differences under 50% off and 85% right in sign). Trends between faces are barely tested. No measured case had a halogen, a precursor or a large ligand, or was on Mo or a compound.", "A random 75 early fragments were searched again, about three times as hard and from another seed. In rev-vdW-DF2 that found a state over 0.1 eV lower (3% of a mean formation energy) in 6 of them, by at most 0.8 eV. The larger ones among them had had about 50 to 65 starts on PET-MAD, where later ones have 112."], "first_starts_that_became_something_else_on_PET-MAD": {"cyclo[C(CH3)2CH2N]*": 36, "CH3C(CH2)NCH3*": 5, "CH3C(CH3)NCH2*": 1}, "formation_energy_eV": {"reaction": "4 CH4(g) + NH3(g) → CH3C(CH2)(CH3)N* + 5.5 H2(g)", "rev-vdW-DF2": 1.55, "r²SCAN+rVV10": 1.85, "optB88-vdW": 1.45, "RPBE": 3.51, "range": "2.06 eV, 99% of their mean size (0.40 eV without RPBE)", "signs": "agree"}, "in_rev-vdW-DF2": {"bonded": "C to 1 Si; N to 2 Si and 1 Ta", "bonds_to_the_slab_Å": {"C1–Si(s)": [1.93], "N13–Si(s)": [1.83, 1.85], "N13–Ta(s)": [2.3]}, "own_bonds_Å": {"C1–C4": 1.54, "C4–C5": 1.53, "C4–C9": 1.53, "C4–N13": 1.53}, "bader_charge_e": -2.04, "bader_charges_e": {"C1": -0.63, "C4": 0.3, "C5": 0.01, "C9": 0.02, "N13": -1.78}, "work_function_eV": {"clean": 4.94, "with_it": 4.45}, "d_band_centre_of_the_bonded_atoms_when_clean_eV": 0.57, "largest_move_of_a_slab_atom_Å": 0.43, "poses_and_their_eV_above_it_on_the_structures_mesh": [["C to 1 Si; N to 2 Si and 1 Ta", 0.0], ["C to 1 Si; N to 1 Si and 2 Ta", 0.27], ["C to 1 Si; N to 1 Si and 2 Ta", 0.4]], "structure_Å": "C1 0.00 0.00 1.35; H2 0.72 -0.25 2.15; H3 -0.77 -0.79 1.35; C4 -0.64 1.38 1.60; C5 0.40 2.33 2.20; H6 1.30 2.41 1.56; H7 -0.01 3.34 2.35; H8 0.71 1.95 3.18; C9 -1.84 1.27 2.54; H10 -2.30 2.26 2.70; H11 -1.53 0.87 3.51; H12 -2.61 0.60 2.13; N13 -1.13 1.95 0.26; Si(s) 0.89 -0.03 -0.37; Ta(s) 0.17 2.21 -1.61; Si(s) -2.45 1.08 -0.67; Si(s) -1.38 3.77 0.02"}, "run_times": ["a search for a fragment's poses with the learned potential PET-MAD (100 atoms): 552 s on 16 vCPUs (AMD EPYC).", "relaxations with a learned potential, and not DFT (100 atoms): 23 s on one shared H100.", "rev-vdW-DF2 relaxation of a slab, 4 runs (87 to 100 atoms): 36 to 190 s each on 16 vCPUs (AMD EPYC).", "rev-vdW-DF2 single point on a slab, with a search for lower electronic states, 3 runs (87 to 100 atoms): 24 to 456 s each on 16 vCPUs (AMD EPYC, Intel Xeon).", "r²SCAN+rVV10 single point on a slab, with a search for lower electronic states, 2 runs (87 to 100 atoms): 135 to 237 s each on 16 vCPUs (AMD EPYC).", "optB88-vdW single point on a slab, with a search for lower electronic states, 2 runs (87 to 100 atoms): 43 to 119 s each on 16 vCPUs (AMD EPYC, Intel Xeon).", "RPBE single point on a slab, with a search for lower electronic states, 2 runs (87 to 100 atoms): 48 to 71 s each on 16 vCPUs (AMD EPYC).", "rev-vdW-DF2 force constants of an adsorbate by finite differences in the DFT code, 3 runs (100 atoms): 783 to 1,507 s each on 16 vCPUs (AMD EPYC, Intel Xeon)."]}